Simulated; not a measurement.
{"formula": "ZnGa4As4S", "space_group": "R3m", "property": "point defect", "of": {"defect": "Eu on Zn's site"}, "method": {"name": "r²SCAN supercell at one k-point, searched from several starting structures in PBEsol, corrected for its size, and set against HSE06's band edges", "program": "VASP 6.6.1, with our DFT code for the band edges and the permittivity, and pydefect 0.10.1 for the correction", "known_error": "Levels of a 4f shell weren't checked against measurement, but in r²SCAN Eu's lay 1.1 and 2.9 eV nearer the valence band, in two crystals, than an empirical model of spectra puts them; formation energies were 0.5 eV off for Schottky and Frenkel pairs, nearly all in halides, and a like calculation of neutral oxygen vacancies was 0.8 eV off."}, "notes": ["Charges from +1 to −1 were calculated, in a supercell of 70 atoms whose images lie 10.5 Å apart. There, at one mean-value k-point, away from Γ, VASP relaxed ten defect structures with PBEsol, and then, with r²SCAN, the best at each charge that the defect held. A relaxation stops, often at its first step in the second functional, once it is predicted to gain under 4 meV more in the first or 8 meV in the second, and that gain is counted. One that runs out of steps may have up to 50 meV left. The size correction (after Kumagai and Oba) uses a static permittivity of 12.3 to 12.8 by axis.", "Where Eu has a partly filled d or f shell, its levels are less sure, since r²SCAN misplaces such a shell. Spin–orbit coupling is left out, though it is strong in the f shell of Eu.", "Each charge's spin was set by Hund's rule. Only the nearest neighbours are listed, so longer bonds may be left out."], "values": {"host_band_gap_eV": 1.42, "stable_charges": [0], "transition_levels": [], "formation_energy_with_fermi_level_at_valence_band_top_eV": {"0": 1.27}, "formation_energy_with_fermi_level_in_mid_gap_eV": 1.27, "growth_for_these_energies": {"favours_the_defect": "most", "chemical_potentials_from_elements_at_0_K_eV": {"Eu": -3.36, "Zn": -0.41}, "in_equilibrium_with": ["the phases into which the crystal would decompose, in its place", "solid ZnS from the Materials Project", "solid EuS from the Materials Project"]}, "unpaired_electrons": {"0": 7}}, "structure": {"cell": {"a": 3.977, "c": 48.6}, "sites": [["Zn", "3a", 0, 0, 0], ["Ga", "3a", 0, 0, 0.1994], ["Ga", "3a", 0, 0, 0.3978], ["Ga", "3a", 0, 0, 0.6003], ["Ga", "3a", 0, 0, 0.7985], ["As", "3a", 0, 0, 0.1486], ["As", "3a", 0, 0, 0.5496], ["As", "3a", 0, 0, 0.7477], ["As", "3a", 0, 0, 0.9505], ["S", "3a", 0, 0, 0.3501]], "relaxed_in": "r²SCAN", "starting_structure": "a calculated one, made by putting other elements into a structure from the Materials Project or the Crystallography Open Database and relaxing it with the learned potential PET-OMat"}, "ground_state": {"method": "r²SCAN", "program": "our DFT code", "energy_above_hull_meV_per_atom": 22, "magnetic_order": "none"}, "notes_on_the_results": {"notes": ["Aligned by the mean electrostatic potential, HSE06's valence-band top lies 0.16 eV below r²SCAN's, and its conduction-band bottom 0.24 eV above r²SCAN's, whose gap is 1.02 eV with the supercell's settings. Unless it is said below, a deep level stays put while those edges move, so its depth changes by that edge's shift.", "The defect is neutral at every Fermi level, with no level in the gap.", "At a charge of 0, with seven unpaired electrons and 99% of the atoms' spin on one Eu, it has 3 S at 2.77 Å and 1 As at 2.94 Å, where Zn had 1 As at 2.41 Å and 3 S at 2.44 Å, and lies 0.5 Å off the site.", "These energies put the crystal 22 meV per atom above its competing phases of other formulas, which is within the functional's error, so it is taken as level with them, which narrows the chemical potentials' range or fixes them.", "The remaining notes are on the crystal's structure and ground state.", "At its size, the gap in r²SCAN is typically 20 to 40% too narrow, by our tests, and can be under half the real one."]}, "run_times": {"this_property": ["Our DFT code, r²SCAN single point (10 atoms, 49 k-points): 7 s on 4 vCPUs (Intel Xeon 6975P-C).", "Our DFT code, HSE06 single point with band energies (10 atoms, 100 k-points, bands at 2 k-points): 1.9 min on 16 vCPUs (AMD EPYC).", "Our DFT code, r²SCAN single point with band energies (10 atoms, 100 k-points, bands at 4 k-points): 11 s on 4 vCPUs (AMD EPYC).", "Our DFT code, r²SCAN DFPT Γ-point phonons, permittivity and Born charges with their ground state (10 atoms, 121 k-points, 484-point k-mesh for the density and further k-points of its own for the field's response): 3.0 min on 16 vCPUs (AMD EPYC).", "pydefect, finite-size charge corrections, 8 runs: 2 s each on 4 vCPUs (Intel Xeon), summing to 16 s.", "Its runs, timed or not, include those on the perfect crystal, and any on an element, but not those behind its hull of competing phases."]}}